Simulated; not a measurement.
{"formula": "RaLaCl4", "space_group": "C2/c", "property": "electric field gradients and quadrupole couplings", "method": {"name": "r²SCAN+rVV10", "program": "dft", "known_error": "In our tests on 74 crystals, 83 quadrupole couplings of various elements lay typically 10% from the measured ones, and within 25% four times in five, though small ones can be far off."}, "notes": ["The gradients are for atoms at rest. Vzz is the tensor's principal value of largest size. A coupling is the size of eQVzz/h, for the isotope's tabulated quadrupole moment Q (Stone, IAEA, INDC(NDS)-0833, 2021). A site's number counts its element's sites in the structure's order.", "We haven't compared a gradient at Ra with measurement, so the known error doesn't cover it.", "The values leave out spin–orbit coupling.", "The remaining notes are on the crystal's structure and ground state.", "Nearly all the compounds of Ra from which the hull is built are copies of like elements' compounds, so a missing competing phase is likelier than usual."], "caution": "Some of these results are doubtful; see the notes after them.", "structure": {"cell": {"a": 9.418, "b": 13.52, "c": 6.826, "beta": 122.11}, "sites": [["Ra", "4e", 0, 0.1376, 0.25], ["La", "4e", 0, 0.5034, 0.25], ["Cl", "8f", 0.111, 0.3296, 0.576], ["Cl", "8f", 0.2083, 0.0611, 0.7806]], "relaxed_in": "r²SCAN+rVV10", "starting_structure": "a guess, made by putting other elements into another crystal's structure, with its cell estimated from like compounds, by learned potentials and a fit to DFT's volumes"}, "values": {"sites": {"Ra": {"Vzz_1e21_V_per_m2": 15.2, "asymmetry": 0.32}, "La": {"Vzz_1e21_V_per_m2": -7.87, "asymmetry": 0.08, "isotope": "139La", "quadrupole_coupling_size_MHz": 39.2, "highest_NQR_line_MHz": 8.4}, "Cl1": {"Vzz_1e21_V_per_m2": 1.85, "asymmetry": 0.64, "Vzz_axis": "towards a neighbouring La", "isotope": "35Cl", "quadrupole_coupling_size_MHz": 3.66, "highest_NQR_line_MHz": 1.95}, "Cl2": {"Vzz_1e21_V_per_m2": -2.85, "asymmetry": 0.59, "Vzz_axis": "at 72° to its shortest bond (to La)", "isotope": "35Cl", "quadrupole_coupling_size_MHz": 5.63, "highest_NQR_line_MHz": 2.97}}}, "ground_state": {"method": "r²SCAN+rVV10", "program": "dft", "energy_above_hull_meV_per_atom": 29, "magnetic_order": "none"}, "notes_on_the_results": {"notes": ["By Löwdin's projections, Cl1's p orbital along the axis of Vzz holds 1.78 electrons, and the two across it 1.83 each on average; Cl2's p orbital along the axis of Vzz holds 1.86 electrons, and the two across it 1.80 each on average. These counts move charge from anions to cations, so they compare only between sites with like neighbours, and to about 0.03 electron. In our tests an imbalance of under 0.2 electron followed the gradient poorly.", "At Ra and La, a coarser mesh of k-points may change the gradient by up to a quarter, or by 0.04 × 10²¹ V/m² where it is small.", "The remaining notes are on the crystal's structure and ground state.", "The ground state's bands, in r²SCAN+rVV10, touch or overlap only slightly, and that functional can close a real gap."]}, "run_times": {"this_property": ["r²SCAN+rVV10 single point with electric field gradients, 2 runs (12 atoms): 31 s (240 k-points) and 43 s (504 k-points) on 16 vCPUs.", "r²SCAN+rVV10 single point (12 atoms, 240 k-points, spin-polarised): 2.0 min on 16 vCPUs (Intel Xeon).", "Together these used 51 vCPU-minutes."]}}